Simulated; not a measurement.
{"formula": "ScMo5", "space_group": "Cmmm", "property": "relaxed structure and formation energy", "method": {"name": "r²SCAN", "program": "dft", "known_error": "On alloys and other crystals with few anions or none in our tests, it missed measured formation enthalpies by 0.05 eV per atom and volumes by 1.5% on average. Its competing phases and elements may have used any of our builds. Put on one zero, their energies agreed within 0.13 meV per atom in nine of ten, but about one magnetic run in fifty ended in another state."}, "notes": ["A learned potential took the relaxation's first steps, and DFT finished it. No distortion of lower symmetry was looked for, except any that an order of spins or orbitals brings, so the crystal may be unstable against one.", "The hull is built from a list of measured and predicted phases of these elements, in the same method. Most of those were relaxed by a learned potential and then loosely by DFT, which in a few left the potential's cell as it was.", "In our tests the cohesive energies of 22 transition metals missed by 0.4 eV per atom on average, and a compound carries its elements' errors in proportion.", "The states at the Fermi level are averaged over about 0.1 eV.", "A label such as Mo1 counts that element's sites, in the structure's order.", "The formation energy is relative to hcp Sc (ferromagnetic in r²SCAN, unlike the real metal; the moments lower that metal by about 40 meV per Sc atom) and bcc Mo.", "Our list of phases has no other structure of this formula, so none was compared."], "values": {"formation_energy_eV_per_atom": 0.022, "energy_above_hull_meV_per_atom": 22, "cohesive_energy_eV_per_atom": 5.34, "band_gap_eV": 0.0, "states_at_fermi_level_per_eV_per_atom": 0.52, "unenhanced_sommerfeld_coefficient_mJ_per_K2_per_mol_of_atoms": 1.23, "density_g_per_cm3": 8.96, "volume_Å3_per_atom": 16.2, "magnetic_order": "none", "dimensions_of_bonding": 3, "is_polar": false, "nearest_neighbours_Å": {"Mo–Mo": 2.65, "Sc–Mo": 2.8}, "neighbours": {"Sc": "14 Mo at 2.80 to 3.17 Å", "Mo1": "10 Mo (4 at 2.79, 4 at 2.82 and 2 at 3.17 Å) and 4 Sc at 3.17 Å", "Mo2": "10 Mo (6 at 2.65 to 2.82 and 4 at 3.17 Å) and 3 Sc (2 at 2.81 and 1 at 3.14 Å)", "Mo3": "12 Mo (6 at 2.69 to 2.79 and 6 at 3.17 to 3.34 Å) and 2 Sc at 2.80 Å"}, "lowest_mixture_of_other_formulas": [{"formula": "Mo", "share_of_atoms": 0.833}, {"formula": "Sc", "share_of_atoms": 0.167}], "energy_above_that_mixture_meV_per_atom": 22}, "structure": {"cell": {"a": 4.461, "b": 9.676, "c": 4.505}, "sites": [["Sc", "2a", 0, 0, 0], ["Mo", "2c", 0.5, 0, 0.5], ["Mo", "4i", 0, 0.3241, 0], ["Mo", "4j", 0, 0.1724, 0.5]], "relaxed_in": "r²SCAN", "before_relaxation": {"source": "a calculated one from the Alexandria database", "space_group": "Cmmm", "cell": {"a": 4.488, "b": 9.706, "c": 4.517}, "sites": [["Sc", "2a", 0, 0, 0], ["Mo", "2c", 0.5, 0, 0.5], ["Mo", "4i", 0, 0.3246, 0], ["Mo", "4j", 0, 0.1717, 0.5]]}}, "notes_on_the_results": {"notes": ["The relaxed crystal is itself among the listed phases, one from Alexandria.", "No lower state came from starting with parallel or opposed spins."]}, "run_times": {"relaxation_and_ground_state": ["The learned potential PET-MAD, first guess at the structure, which DFT may not use (6 atoms): 15 s on 4 vCPUs (AMD EPYC).", "r²SCAN single point, 11 runs: from 8 s (6 atoms, 96 k-points, spin-polarised) to 26 s (12 atoms, 160 k-points, spin-polarised, light settings) on 4 vCPUs (AMD EPYC), summing to 2.9 min.", "r²SCAN relaxation (6 atoms, 420 k-points, 6 steps): 15 s on 4 vCPUs (AMD EPYC).", "r²SCAN relaxation (6 atoms, 900 k-points, 5 steps): 10 s on 16 vCPUs (AMD EPYC).", "r²SCAN single point with band energies (6 atoms, 480 k-points, bands at 382 k-points): 8 s on 16 vCPUs (AMD EPYC).", "Together these used 19 vCPU-minutes."]}}